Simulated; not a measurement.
{"formula": "Ba4SrCl10", "space_group": "I4/m", "property": "orbital make-up of the electronic states", "method": {"name": "r²SCAN+rVV10, with Löwdin's projections of the states", "program": "our DFT code", "known_error": "In our tests on 61 crystals, our DFT code and VASP agreed within 0.05 eV on a centre and 1 point on a share nine times in ten, but another choice of orbitals often changes a share by 10 to 60% of itself, and typically moves a centre by 0.1 eV, or by 0.3 for an early metal's d and 0.7 for a metal's p."}, "notes": ["Our DFT code projects the states on free atoms' orbitals, made orthogonal by Löwdin's method, and our own script averages over energy, so counts and shares are approximate.", "A shell's centre is the mean energy of the middle 80% of its filled states, over all its element's atoms, and its marks are the means around their 10% and 90% points. Its count includes its share of the bonds, so a formally empty shell has one too.", "Energies are from the valence-band top, and states are counted down to −17 eV. A shell may have gaps between its marks, so its centre is a mean and needn't be a level. Weight in a distant band can pull a mark far out, and the centre too.", "The shares of the highest filled and the lowest empty state are means over any states that are degenerate with them. Those within 0.3 eV can differ, since a flatter band nearby can outweigh that state.", "The rest of the states lies in shells that aren't named, such as most elements' outer s, or in no orbital, as between the atoms. Most metals' empty p shells aren't projected on, so their neighbours' counts and shares take in part of that weight.", "The empty d shells of Ba and Sr are projected on for the shares, and not for the counts.", "The d shells of Ba and Sr are wide enough to take in part of the neighbours' states, so their weight in the filled states can be too high.", "These states are calculated without spin–orbit coupling, which would split Ba 5p.", "The remaining notes are on the crystal's structure and ground state.", "The gap of a halide in r²SCAN+rVV10 is typically 25 to 35% too narrow, by our tests."], "values": {"filled_shells": {"Ba 5p": {"electrons_per_atom": 6.0, "centre_eV": -10.23, "lower_mark_eV": -10.6, "upper_mark_eV": -10.0}, "Cl 3p": {"electrons_per_atom": 5.8, "centre_eV": -0.99, "lower_mark_eV": -1.8, "upper_mark_eV": -0.2}}, "shares_within_0.3_eV_of_the_valence_band_top_percent": {"Cl 3p": 96, "Ba 5d": 2, "the rest": 1}, "shares_within_0.3_eV_of_the_conduction_band_bottom_percent": {"Ba 5d": 73, "Cl 3p": 8, "Sr 4d": 2, "the rest": 17}, "shares_of_the_highest_filled_state_percent": {"Cl 3p": 99, "the rest": 1}, "shares_of_the_lowest_empty_state_percent": {"Ba 5d": 78, "Cl 3p": 7, "Sr 4d": 2, "the rest": 13}}, "structure": {"cell": {"a": 11.42, "c": 7.226}, "sites": [["Ba", "8h", 0.2017, 0.3996, 0], ["Sr", "2a", 0, 0, 0], ["Cl", "4d", 0, 0.5, 0.25], ["Cl", "16i", 0.0979, 0.1951, 0.2435]], "relaxed_in": "r²SCAN+rVV10", "starting_structure": "a calculated one from the Alexandria database"}, "ground_state": {"method": "r²SCAN+rVV10", "program": "our DFT code", "energy_above_hull_meV_per_atom": 21, "magnetic_order": "none"}, "notes_on_the_results": {"notes": ["The highest energy at which Ba 5p holds most of the states is −9.85 eV, and the next band begins 7.60 eV above that."]}, "run_times": {"this_property": ["Our DFT code, r²SCAN+rVV10 single point with density of states, 2 runs (15 atoms, 4×4×4 k-mesh, 9×9×9 k-mesh for the density of states): 19 to 48 s each on 16 vCPUs.", "Of these, the runs added for the analysis of the shells (methods run: r²SCAN+rVV10) used 13 vCPU-minutes.", "Of these, the runs added for the analysis of the band edges (methods run: r²SCAN+rVV10) used 5.1 vCPU-minutes.", "A calculation may also rest on runs that weren't added for it."]}}